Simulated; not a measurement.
{"material": "MoNi₃ on AlAs(001)", "family": "metallic compounds on III–V and II–VI semiconductors", "design": {"semiconductor": "AlAs", "face": "(001)", "contact": "MoNi3"}, "name": "MoNi₃ on AlAs(001)", "semiconductor": "AlAs", "semiconductor_face": "(001)", "contact": "MoNi3", "contact_structure": "relaxed from COD 1522820", "contact_space_group": "Pmmn", "spin": "none, so any magnetic order is left out", "terminating_element": null, "segregated_element": null, "method": "Periodic cells of alternating semiconductor and contact, each with two interfaces and its own orientation of the contact, which takes the strain. The learned potential PET-MAD chose each cell's endings and arrangement. Our DFT code then relaxed all but the semiconductor's middle in r²SCAN (PAW, 480 eV). A barrier joins r²SCAN's Fermi level to the bulk's HSE06 band edges through the electrostatic potential in that middle, with spin–orbit coupling in the valence edge. It and the interface energy are means of the cell's two interfaces. The interface energy is against the bulk semiconductor and the strained contact, whose strain energy is the learned potential's, at the chemical potentials given, which are in the middle of any range that is left free, and against the pure element for any added atoms. That with no reservoir has each cell at the potentials that favour it least, of those that the two crystals allow. A relaxation has settled once its forces are under 0.12 eV/Å and the next step promises under 0.03 eV, or once they are under 0.35 eV/Å and two steps have gained under 0.03 eV.", "check_against_measurements": {"summary": "This method failed its comparison with measurements on such contacts. Against 47 published barriers of cleanly laid contacts on III–V crystals, nearly all pure metals and two on an antimony-covered face, it was 0.30 eV off (root mean square), and 0.19 eV too low on average. The difference between two contacts on one crystal was 0.22 eV off, which is worse than the 0.17 eV of predicting none, though the difference between two semiconductors under one metal did beat that. These compounds, the ordered alloys and interface energies are unchecked. So these values are this method's, and aren't known to be a real contact's.", "properties": {}}, "notes": ["with one cell, the barrier is that of the arrangement found, and another search could give a different one", "arsenic's chemical potential is against its layers as r²SCAN relaxed them, which lie much further apart than in grey arsenic", "every interface is clean and at 0 K; the search lets the outer 3 to 4 Å of each crystal mix, which for a reactive metal can take up most or all of the contact, as that may be only 11 Å thick", "the search is short and can miss the lowest arrangement, and the barriers have no image lowering or band bending", "the k-mesh is shifted to leave out the zone's centre, so states at a band's very edge aren't sampled; a negative barrier means that the Fermi level lies in the band, and its size is rough", "VASP supplied the band edges' small steps from the k-mesh to the true extrema, and the spin–orbit shift"], "electron_barrier_eV": 1.17, "hole_barrier_eV": 0.82, "hse06_band_gap_eV": 1.99, "interface_energy_J_per_m2": 0.97, "interface_energy_with_no_reservoir_J_per_m2": 1.2, "values_are": "means over the cells", "cells_without_a_result": 0, "barrier_standard_error_eV": 0.25, "barrier_standard_error_is": "from the difference between a cell's two interfaces", "chemical_potentials_against_the_elements_eV": {"Al": -0.63, "As": -0.63, "Mo": -0.11, "Ni": -0.04}, "cells": [{"contact_face": "(010)", "contact_strains_percent": [6.9, 1.5], "area_angstrom2": 80.6, "formula": "Al40As43Mo24Ni83", "electron_barrier_eV": 1.17, "hole_barrier_eV": 0.82, "interface_energy_J_per_m2": 0.97, "rough_electron_barriers_at_the_semiconductors_upper_and_lower_faces_from_the_field_in_its_middle_eV": [0.92, 1.41], "k_mesh": [4, 4, 1], "largest_force_eV_per_angstrom": 0.049, "relaxation_settled": true, "thickest_mixed_layer_angstrom": 0.4, "contact_atoms": 107, "contact_atoms_over_3.6_angstrom_from_the_semiconductors": 72, "structure_from_the_learned_potential": {"lattice_angstrom": [[4.014, 8.028, 0.0], [-8.028, 4.014, 0.0], [-0.036, -3.834, 38.916]], "species": ["Ni", "Ni", "Ni", "Ni", "Ni", "Ni", "Ni", "Ni", "Mo", "Mo", "Ni", "Mo", "Ni", "Ni", "Ni", "Mo", "Ni", "Ni", "Ni", "Ni", "Ni", "Ni", "Ni", "Ni", "As", "As", "As", "As", "Al", "Ni", "Al", "Al", "Al", "Al", "As", "As", "As", "As", "As", "Al", "Al", "Al", "Al", "Al", "As", "As", "As", "As", "As", "Al", "Al", "Al", "Al", "Al", "As", "As", "As", "As", "As", "Al", "Al", "Al", "Al", "Al", "As", "As", "As", "As", "As", "Al", "Al", "Al", "Al", "Al", "As", "As", "As", "As", "As", "Al", "Al", "Al", "Al", "Al", "As", "As", "As", "As", "As", "Al", "Al", "Al", "Al", "Al", "As", "As", "As", "As", "As", "Al", "Al", "Al", "Al", "Ni", "As", "Ni", "As", "Al", "As", "As", "Ni", "Ni", "Ni", "Ni", "Ni", "Ni", "Ni", "Ni", "Ni", "Mo", "Ni", "Mo", "Ni", "Mo", "Ni", "Mo", "Ni", "Ni", "Ni", "Ni", "Ni", "Ni", "Ni", "Ni", "Ni", "Ni", "Ni", "Ni", "Mo", "Mo", "Mo", "Mo", "Ni", "Ni", "Ni", "Ni", "Ni", "Ni", "Ni", "Ni", "Mo", "Mo", "Mo", "Mo", "Ni", "Ni", "Ni", "Ni", "Ni", "Ni", "Ni", "Ni", "Ni", "Ni", "Ni", "Ni", "Ni", "Ni", "Ni", "Ni", "Mo", "Mo", "Mo", "Mo", "Ni", "Ni", "Ni", "Ni", "Ni", "Ni", "Ni", "Ni", "Mo", "Mo", "Mo", "Mo", "Ni", "Ni", "Ni", "Ni"], "cartesian_positions_angstrom": [[-0.037, 7.781, -14.533], [-2.024, 3.757, -14.588], [-2.276, 6.401, -14.58], [1.723, 4.387, -14.58], [-6.048, 5.766, -14.583], [-4.302, 2.382, -14.504], [-0.298, 0.376, -14.518], [-4.069, 9.811, -14.471], [-4.011, 4.788, -13.462], [-0.013, 2.794, -13.416], [-4.332, 7.329, -13.408], [-2.07, 8.842, -13.306], [-0.335, 5.286, -13.344], [-2.289, 1.436, -13.27], [-6.306, 3.409, -13.253], [1.952, 6.856, -13.202], [-0.077, 8.084, -12.108], [1.802, 4.532, -12.162], [-2.238, 6.42, -12.132], [3.702, 8.426, -12.11], [-4.241, 2.481, -12.037], [-2.016, 3.746, -12.11], [-5.981, 5.88, -12.1], [-3.994, 9.994, -11.95], [0.033, 6.0, -11.197], [-4.019, 7.799, -11.226], [-4.141, 4.592, -10.999], [-0.017, 2.418, -10.964], [1.571, 9.384, -10.754], [-6.318, 3.623, -10.826], [-1.802, 9.365, -10.566], [2.436, 6.038, -10.114], [-2.072, 5.838, -9.699], [-5.965, 6.023, -9.614], [1.979, 8.016, -8.666], [-1.976, 7.992, -8.494], [-6.095, 3.857, -8.483], [-2.001, 3.74, -8.528], [2.061, 4.143, -8.433], [3.942, 8.071, -7.138], [-3.991, 3.976, -7.137], [0.044, 7.999, -7.129], [-0.038, 4.034, -7.105], [-3.979, 8.059, -7.04], [0.005, 10.007, -5.684], [-4.014, 6.001, -5.687], [-4.022, 10.084, -5.669], [0.002, 2.018, -5.679], [0.001, 6.026, -5.671], [2.007, 6.021, -4.257], [-2.007, 2.007, -4.257], [-2.007, 6.021, -4.257], [-2.007, 10.034, -4.257], [-6.021, 6.021, -4.257], [2.007, 8.028, -2.838], [-2.007, 4.014, -2.838], [-2.007, 8.028, -2.838], [-6.021, 4.014, -2.838], [2.007, 4.014, -2.838], [-4.014, 8.028, -1.419], [4.014, 8.028, -1.419], [0.0, 4.014, -1.419], [0.0, 8.028, -1.419], [-4.014, 4.014, -1.419], [-4.014, 10.034, 0.0], [0.0, 2.007, 0.0], [0.0, 6.021, 0.0], [-4.014, 2.007, 0.0], [-4.014, 6.021, 0.0], [-2.007, 6.021, 1.419], [-2.007, 10.034, 1.419], [-6.021, 6.021, 1.419], [2.007, 6.021, 1.419], [-2.007, 2.007, 1.419], [-2.007, 8.028, 2.838], [-6.021, 4.014, 2.838], [2.007, 4.014, 2.838], [2.007, 8.028, 2.838], [-2.007, 4.014, 2.838], [0.0, 4.014, 4.257], [0.0, 8.028, 4.257], [-4.014, 4.014, 4.257], [-4.014, 8.028, 4.257], [0.0, 0.0, 4.257], [-0.03, 5.992, 5.678], [-4.027, 2.009, 5.673], [-4.025, 6.051, 5.683], [-3.95, 10.002, 5.701], [-0.017, 2.034, 5.709], [2.026, 5.951, 7.012], [-2.054, 2.13, 7.11], [-6.023, 6.089, 7.114], [-2.041, 6.012, 7.132], [-1.956, 9.946, 7.175], [1.959, 8.024, 8.247], [-5.866, 4.023, 8.43], [-2.283, 4.099, 8.621], [-1.754, 7.91, 8.642], [1.99, 4.061, 8.66], [-8.026, 4.049, 9.413], [-0.191, 4.433, 9.836], [0.374, 7.51, 10.018], [-4.555, 4.168, 10.516], [1.667, 5.442, 10.936], [-2.56, 7.029, 10.962], [-2.29, 4.701, 10.98], [-0.298, 1.836, 11.026], [-5.907, 7.058, 11.057], [-0.076, 9.742, 11.182], [-4.262, 10.465, 11.204], [-0.415, 6.382, 12.029], [-6.357, 4.704, 12.189], [-4.248, 8.416, 12.195], [-0.018, 3.886, 12.18], [1.895, 7.772, 12.18], [-4.17, 5.87, 12.206], [-2.229, 2.549, 12.234], [-2.131, 10.037, 12.244], [-0.109, 8.81, 13.314], [-4.334, 3.539, 13.323], [-2.083, 4.914, 13.386], [1.696, 5.53, 13.394], [-4.052, 11.034, 13.432], [-2.289, 7.539, 13.466], [-6.063, 6.939, 13.471], [-0.324, 1.502, 13.526], [-0.3, 6.531, 14.578], [-0.063, 3.937, 14.619], [1.922, 7.932, 14.616], [-4.082, 5.924, 14.635], [-6.331, 4.548, 14.643], [-4.335, 8.577, 14.65], [-2.08, 9.934, 14.637], [-2.34, 2.543, 14.65], [1.679, 5.568, 15.848], [-2.342, 7.563, 15.87], [-0.331, 1.57, 15.907], [-4.347, 3.542, 15.805], [-2.098, 4.928, 15.823], [-6.101, 6.953, 15.863], [-0.087, 8.952, 15.805], [-4.1, 10.954, 15.853], [-0.322, 6.563, 17.041], [-4.336, 8.572, 17.072], [-2.337, 2.556, 17.055], [-6.335, 4.56, 17.058], [-0.07, 3.939, 17.081], [-4.082, 5.934, 17.083], [1.932, 7.942, 17.059], [-2.074, 9.948, 17.063], [1.696, 5.554, 18.289], [-2.314, 7.558, 18.301], [-0.308, 1.547, 18.303], [-4.321, 3.553, 18.26], [-2.064, 4.932, 18.285], [-6.078, 6.938, 18.303], [-0.056, 8.938, 18.25], [-4.066, 10.951, 18.275], [-0.069, 3.938, 19.51], [-4.083, 5.943, 19.515], [1.939, 7.942, 19.474], [-2.071, 9.949, 19.473], [-0.322, 6.564, 19.51], [-4.339, 8.572, 19.522], [-2.331, 2.558, 19.494], [-6.341, 4.566, 19.5], [1.674, 5.57, 20.735], [-2.338, 7.576, 20.741], [-0.336, 1.558, 20.714], [-4.348, 3.565, 20.692], [-2.094, 4.951, 20.729], [-6.105, 6.958, 20.75], [-0.081, 8.953, 20.676], [-4.096, 10.958, 20.69], [-0.325, 6.563, 21.946], [-4.338, 8.57, 21.948], [-2.324, 2.564, 21.903], [-6.337, 4.571, 21.908], [-0.068, 3.941, 21.961], [-4.088, 5.954, 21.981], [1.941, 7.941, 21.916], [-2.075, 9.95, 21.915], [1.694, 5.55, 23.195], [-2.322, 7.563, 23.205], [-0.294, 1.559, 23.136], [-4.312, 3.571, 23.107], [-2.072, 4.942, 23.18], [-6.087, 6.948, 23.229], [-0.057, 8.941, 23.065], [-4.065, 10.939, 23.087]]}, "structure_relaxed_in_r2scan": {"lattice_angstrom": [[4.014, 8.028, 0.0], [-8.028, 4.014, 0.0], [-0.026, -3.84, 38.902]], "species": ["Ni", "Ni", "Ni", "Ni", "Ni", "Ni", "Ni", "Ni", "Mo", "Mo", "Ni", "Mo", "Ni", "Ni", "Ni", "Mo", "Ni", "Ni", "Ni", "Ni", "Ni", "Ni", "Ni", "Ni", "As", "As", "As", "As", "Al", "Ni", "Al", "Al", "Al", "Al", "As", "As", "As", "As", "As", "Al", "Al", "Al", "Al", "Al", "As", "As", "As", "As", "As", "Al", "Al", "Al", "Al", "Al", "As", "As", "As", "As", "As", "Al", "Al", "Al", "Al", "Al", "As", "As", "As", "As", "As", "Al", "Al", "Al", "Al", "Al", "As", "As", "As", "As", "As", "Al", "Al", "Al", "Al", "Al", "As", "As", "As", "As", "As", "Al", "Al", "Al", "Al", "Al", "As", "As", "As", "As", "As", "Al", "Al", "Al", "Al", "Ni", "As", "Ni", "As", "Al", "As", "As", "Ni", "Ni", "Ni", "Ni", "Ni", "Ni", "Ni", "Ni", "Ni", "Mo", "Ni", "Mo", "Ni", "Mo", "Ni", "Mo", "Ni", "Ni", "Ni", "Ni", "Ni", "Ni", "Ni", "Ni", "Ni", "Ni", "Ni", "Ni", "Mo", "Mo", "Mo", "Mo", "Ni", "Ni", "Ni", "Ni", "Ni", "Ni", "Ni", "Ni", "Mo", "Mo", "Mo", "Mo", "Ni", "Ni", "Ni", "Ni", "Ni", "Ni", "Ni", "Ni", "Ni", "Ni", "Ni", "Ni", "Ni", "Ni", "Ni", "Ni", "Mo", "Mo", "Mo", "Mo", "Ni", "Ni", "Ni", "Ni", "Ni", "Ni", "Ni", "Ni", "Mo", "Mo", "Mo", "Mo", "Ni", "Ni", "Ni", "Ni"], "cartesian_positions_angstrom": [[-0.052, 7.775, -14.523], [-2.028, 3.756, -14.577], [-2.292, 6.387, -14.574], [1.71, 4.39, -14.561], [-6.05, 5.768, -14.577], [-4.322, 2.361, -14.5], [-0.315, 0.367, -14.507], [-4.072, 9.806, -14.479], [-4.037, 4.758, -13.452], [-0.018, 2.771, -13.414], [-4.368, 7.311, -13.395], [-2.11, 8.834, -13.287], [-0.352, 5.284, -13.336], [-2.312, 1.415, -13.275], [-6.313, 3.399, -13.268], [1.923, 6.85, -13.197], [-0.093, 8.112, -12.1], [1.792, 4.535, -12.127], [-2.25, 6.407, -12.14], [3.695, 8.445, -12.093], [-4.266, 2.507, -12.024], [-2.026, 3.714, -12.112], [-6.01, 5.824, -12.106], [-4.014, 10.048, -11.96], [0.047, 6.037, -11.199], [-3.958, 7.851, -11.24], [-4.105, 4.654, -10.987], [-0.021, 2.462, -10.967], [1.582, 9.399, -10.769], [-6.32, 3.646, -10.83], [-1.804, 9.394, -10.538], [2.433, 6.075, -10.118], [-2.054, 5.822, -9.692], [-5.975, 6.016, -9.606], [1.987, 8.038, -8.672], [-1.979, 7.98, -8.5], [-6.076, 3.864, -8.475], [-1.991, 3.736, -8.516], [2.077, 4.15, -8.456], [3.948, 8.068, -7.139], [-3.981, 3.974, -7.123], [0.046, 8.001, -7.127], [-0.02, 4.025, -7.1], [-3.976, 8.057, -7.037], [0.004, 10.006, -5.678], [-4.013, 6.001, -5.682], [-4.023, 10.085, -5.667], [0.008, 2.014, -5.674], [0.005, 6.024, -5.671], [2.007, 6.021, -4.257], [-2.007, 2.007, -4.257], [-2.007, 6.021, -4.257], [-2.007, 10.034, -4.257], [-6.021, 6.021, -4.257], [2.007, 8.028, -2.838], [-2.007, 4.014, -2.838], [-2.007, 8.028, -2.838], [-6.021, 4.014, -2.838], [2.007, 4.014, -2.838], [-4.014, 8.028, -1.419], [4.014, 8.028, -1.419], [0.0, 4.014, -1.419], [0.0, 8.028, -1.419], [-4.014, 4.014, -1.419], [-4.014, 10.034, 0.0], [0.0, 2.007, 0.0], [0.0, 6.021, 0.0], [-4.014, 2.007, 0.0], [-4.014, 6.021, 0.0], [-2.007, 6.021, 1.419], [-2.007, 10.034, 1.419], [-6.021, 6.021, 1.419], [2.007, 6.021, 1.419], [-2.007, 2.007, 1.419], [-2.007, 8.028, 2.838], [-6.021, 4.014, 2.838], [2.007, 4.014, 2.838], [2.007, 8.028, 2.838], [-2.007, 4.014, 2.838], [0.0, 4.014, 4.257], [0.0, 8.028, 4.257], [-4.014, 4.014, 4.257], [-4.014, 8.028, 4.257], [0.0, 0.0, 4.257], [-0.031, 5.997, 5.674], [-4.027, 2.005, 5.67], [-4.024, 6.05, 5.683], [-3.955, 10.007, 5.698], [-0.026, 2.027, 5.699], [2.02, 5.945, 7.019], [-2.055, 2.114, 7.112], [-6.038, 6.093, 7.098], [-2.034, 6.01, 7.137], [-1.96, 9.953, 7.168], [1.956, 8.015, 8.264], [-5.864, 4.028, 8.424], [-2.272, 4.085, 8.611], [-1.729, 7.914, 8.654], [2.033, 4.045, 8.637], [-8.016, 4.014, 9.423], [-0.167, 4.315, 9.809], [0.376, 7.541, 10.071], [-4.542, 4.208, 10.502], [1.623, 5.417, 10.951], [-2.554, 7.039, 10.954], [-2.276, 4.726, 10.962], [-0.283, 1.821, 11.025], [-5.898, 7.048, 11.056], [-0.091, 9.794, 11.207], [-4.315, 10.456, 11.226], [-0.436, 6.378, 12.046], [-6.339, 4.75, 12.181], [-4.256, 8.4, 12.195], [-0.017, 3.871, 12.189], [1.925, 7.782, 12.176], [-4.146, 5.883, 12.226], [-2.218, 2.558, 12.233], [-2.156, 9.98, 12.242], [-0.092, 8.782, 13.308], [-4.335, 3.527, 13.304], [-2.1, 4.909, 13.394], [1.692, 5.547, 13.383], [-4.028, 11.031, 13.44], [-2.299, 7.524, 13.46], [-6.053, 6.961, 13.478], [-0.316, 1.514, 13.525], [-0.305, 6.546, 14.592], [-0.054, 3.95, 14.62], [1.93, 7.927, 14.618], [-4.084, 5.924, 14.641], [-6.339, 4.562, 14.644], [-4.342, 8.594, 14.651], [-2.06, 9.957, 14.631], [-2.34, 2.548, 14.643], [1.672, 5.592, 15.854], [-2.358, 7.582, 15.863], [-0.348, 1.586, 15.91], [-4.349, 3.563, 15.798], [-2.103, 4.941, 15.818], [-6.107, 6.964, 15.858], [-0.088, 8.966, 15.787], [-4.102, 10.978, 15.853], [-0.331, 6.579, 17.037], [-4.346, 8.586, 17.063], [-2.354, 2.566, 17.044], [-6.333, 4.573, 17.057], [-0.052, 3.94, 17.082], [-4.07, 5.939, 17.088], [1.942, 7.939, 17.063], [-2.062, 9.948, 17.061], [1.703, 5.556, 18.283], [-2.309, 7.56, 18.292], [-0.296, 1.545, 18.297], [-4.314, 3.546, 18.258], [-2.042, 4.927, 18.285], [-6.057, 6.938, 18.306], [-0.041, 8.945, 18.25], [-4.052, 10.947, 18.28], [-0.058, 3.932, 19.502], [-4.069, 5.943, 19.502], [1.948, 7.944, 19.469], [-2.061, 9.943, 19.461], [-0.333, 6.572, 19.514], [-4.348, 8.585, 19.527], [-2.332, 2.566, 19.494], [-6.35, 4.576, 19.504], [1.654, 5.58, 20.724], [-2.361, 7.578, 20.73], [-0.343, 1.576, 20.708], [-4.354, 3.581, 20.684], [-2.097, 4.953, 20.717], [-6.107, 6.963, 20.748], [-0.094, 8.958, 20.673], [-4.101, 10.964, 20.691], [-0.337, 6.555, 21.932], [-4.353, 8.57, 21.948], [-2.334, 2.567, 21.894], [-6.342, 4.569, 21.905], [-0.062, 3.927, 21.97], [-4.08, 5.939, 21.979], [1.954, 7.936, 21.918], [-2.06, 9.945, 21.913], [1.698, 5.54, 23.19], [-2.309, 7.55, 23.195], [-0.288, 1.544, 23.134], [-4.303, 3.554, 23.108], [-2.069, 4.925, 23.175], [-6.088, 6.924, 23.214], [-0.043, 8.914, 23.059], [-4.057, 10.925, 23.08]]}}], "notes_on_the_results": {"notes": ["the search could add or remove atoms at the chemical potentials given, as if from a reservoir, and the interface energy includes what that gained; had the two crystals been their only source, with pure elements left over, the same cells would give 1.20 J/m², or less if those elements reacted in turn"]}, "run_times": ["structure search with the learned potential PET-MAD (190 atoms): 1,195 s on 16 vCPUs (AMD EPYC).", "r²SCAN relaxation in our DFT code (190 atoms): 293 s on 16 vCPUs (AMD EPYC).", "r²SCAN single point in our DFT code (190 atoms): 1,693 s on 60 vCPUs (Intel Xeon)."]}